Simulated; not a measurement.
{"material": "P4/mmm NbIr(110) on Im-3m Mo(110)", "family": "joints between two conductors", "design": {"substrate": "Mo", "film": "NbIr", "fit": 1}, "method": "One abrupt interface between two stoichiometric slabs in vacuum, at 0 K, with the film strained to the substrate. Each crystal was relaxed beforehand in r²SCAN+rVV10 in VASP. The learned potential PET-MAD ranked its faces and endings, and with D3 chose the arrangement, and but for a ferromagnet set the film's thinning and inner displacements and each slab's far face, which DFT holds as they are. r²SCAN+rVV10 in our DFT code (PAW, 480 eV, dipole correction) relaxed up to 6 Å on each side of the interface, and the same atoms of each slab alone, for up to three pairs of endings. The values are those of the pair with the highest work of separation less what its two cuts cost in the potential.", "check_against_measurements": {"summary": "The works were compared with published values for 30 pairs. The 6 pairs of solid elements, whose values rest on estimated surface energies, were 0.27 J/m² off (root mean square), but the 24 of a metal on a carbide, nitride or boride, mostly measured as liquid drops and then raised by 28% (the median by which the solid metals' calculated surface energies exceed their liquids' measured surface tensions), were 1.3 J/m² too high on average, and their differences hardly beat predicting none (1.15 against 1.26 J/m²). The work functions of 41 faces, nearly all of elements, were 0.31 eV off, and 0.11 eV too low on average. Works between other compounds, and the distance, are unchecked. About a fifth of the library was added after this comparison: most of its magnets, ordered alloys and semimetals, every crystal of over 24 atoms, and those with Pr, Nd or a noble gas.", "properties": {"work of separation": {"bar": "missed, with an error in a change of 1.18 J/m², against a bar of 0.45 and 1.44 for predicting no change", "least_change_taken_as_resolved": "1.45 J/m²"}, "contact potential": {"bar": "missed, with an error in a change of 0.41 eV, against a bar of 0.30 and 0.82 for predicting no change", "least_change_taken_as_resolved": "0.45 eV"}}}, "warnings": ["Nothing tests whether the two crystals would react, or whether this interface could be grown. Other faces, endings or oxygen contents can give very different values."], "substrate": {"formula": "Mo", "space_group": "Im-3m", "lattice_lengths_A": [3.149, 3.149, 3.149], "face": "(110)", "cells_in_the_ending": 1, "outer_planes_before_relaxing": "Mo, Mo at 2.2 Å", "bare_work_function_eV": 4.67}, "film": {"formula": "NbIr", "space_group": "P4/mmm", "lattice_lengths_A": [2.853, 2.853, 3.857], "face": "(110)", "cells_in_the_ending": 1, "outer_planes_before_relaxing": "NbIr, NbIr at 2.0 Å", "bare_work_function_eV": 4.62}, "fit": "4 cells of NbIr(110) on 9 of Mo(110), with [001] along [1-12], in 63.1 Å² and 102 atoms; the film is strained by +1.4% and +0.0% in the plane and −1.0% along its normal", "values": {"work_of_separation_J_per_m2": 5.54, "shortest_distance_across_A": 2.56, "contact_potential_eV": -0.05}, "standard_errors": {}, "definitions": {"work_of_separation_J_per_m2": "The energy to part the interface into two relaxed slabs, with the film still strained.", "shortest_distance_across_A": "The shortest distance between an atom of the substrate and one of the film.", "contact_potential_eV": "The film's work function less the substrate's, on the bare faces that join."}, "search": ["the learned potential PET-MAD, with D3's dispersion, relaxed 32 placings, and has a work of separation of 5.80 J/m² for this one", "NbIr ends, before relaxing and in one cell of its face, in NbIr, NbIr at 2.0 Å"], "other_endings": [], "bonding": "shortest distance across 2.56 Å (Ir–Mo, the film's atom first); contacts within 1.17 times their covalent radii and 0.7 Å of both atoms' shortest: Ir–Mo 22.2 per nm² at 2.56–3.28 Å, Nb–Mo 15.8 per nm² at 2.61–2.90 Å", "structure": {"cell_A": [[0.0, 7.713, 0.0], [-8.181, 0.0, 0.0], [0.0, 0.0, 38.4]], "symbols": "Mo Mo Mo Mo Mo Mo Mo Mo Mo Mo Mo Mo Mo Mo Mo Mo Mo Mo Mo Mo Mo Mo Mo Mo Mo Mo Mo Mo Mo Mo Mo Mo Mo Mo Mo Mo Mo Mo Mo Mo Mo Mo Mo Mo Mo Mo Mo Mo Mo Mo Mo Mo Mo Mo Nb Ir Nb Ir Nb Ir Nb Ir Nb Ir Nb Ir Nb Ir Nb Ir Nb Ir Nb Ir Nb Ir Nb Ir Nb Ir Nb Ir Nb Ir Nb Ir Nb Ir Nb Ir Nb Ir Nb Ir Nb Ir Nb Ir Nb Ir Nb Ir", "substrate_atoms": 54, "positions_from_the_learned_potential_A": [[-4.55, 1.29, 7.51], [-5.45, 7.71, 9.63], [-4.54, 1.29, 11.86], [-5.46, 7.71, 14.06], [-4.55, 1.27, 16.28], [-5.46, 7.66, 18.47], [-5.45, 3.86, 7.51], [-6.36, 2.57, 9.63], [-5.45, 3.86, 11.86], [-6.37, 2.57, 14.07], [-5.45, 3.87, 16.28], [-6.3, 2.56, 18.48], [-6.36, 6.43, 7.51], [-7.27, 5.14, 9.63], [-6.36, 6.43, 11.86], [-7.28, 5.14, 14.08], [-6.37, 6.41, 16.27], [-7.28, 5.05, 18.55], [-1.82, 1.29, 7.51], [-2.73, 7.71, 9.63], [-1.82, 1.29, 11.86], [-2.72, 0.0, 14.07], [-1.83, 1.29, 16.32], [-2.72, 0.09, 18.55], [-2.73, 3.86, 7.51], [-3.64, 2.57, 9.63], [-2.73, 3.86, 11.86], [-3.64, 2.57, 14.08], [-2.72, 3.86, 16.28], [-3.7, 2.59, 18.49], [-3.64, 6.43, 7.51], [-4.54, 5.14, 9.63], [-3.64, 6.43, 11.86], [-4.54, 5.14, 14.06], [-3.63, 6.44, 16.27], [-4.54, 5.2, 18.47], [-7.27, 1.29, 7.51], [-0.0, 7.71, 9.63], [-7.27, 1.29, 11.86], [-0.01, 0.0, 14.08], [-7.28, 1.28, 16.28], [-8.14, 0.01, 18.47], [-0.0, 3.86, 7.51], [-0.91, 2.57, 9.63], [0.0, 3.86, 11.86], [-0.91, 2.57, 14.07], [-8.18, 3.86, 16.32], [-0.91, 2.57, 18.52], [-0.91, 6.43, 7.51], [-1.82, 5.14, 9.63], [-0.91, 6.43, 11.86], [-1.81, 5.14, 14.08], [-0.91, 6.43, 16.31], [-1.86, 5.13, 18.47], [-0.9, 6.69, 30.89], [-2.95, 0.61, 30.77], [-2.96, 6.38, 28.86], [-0.91, 0.63, 28.85], [-0.91, 6.46, 26.83], [-2.96, 0.65, 26.83], [-3.03, 6.44, 24.82], [-0.91, 0.6, 24.82], [-0.91, 6.44, 22.82], [-2.97, 0.64, 22.79], [-3.31, 6.38, 20.74], [-0.95, 0.46, 20.8], [-4.99, 6.69, 30.89], [-7.04, 0.61, 30.77], [-7.05, 6.38, 28.86], [-5.0, 0.63, 28.85], [-5.01, 6.46, 26.83], [-7.05, 0.65, 26.83], [-6.98, 6.42, 24.82], [-5.01, 0.69, 24.83], [-5.0, 6.44, 22.81], [-7.03, 0.63, 22.78], [-6.69, 6.49, 20.74], [-4.93, 1.06, 20.73], [-0.9, 2.83, 30.89], [-2.95, 4.47, 30.77], [-2.96, 2.52, 28.86], [-0.91, 4.49, 28.85], [-0.91, 2.6, 26.83], [-2.96, 4.5, 26.83], [-2.89, 2.57, 24.85], [-0.92, 4.56, 24.82], [-0.91, 2.58, 22.88], [-2.98, 4.52, 22.78], [-2.61, 2.62, 20.8], [-0.87, 4.7, 20.8], [-4.99, 2.83, 30.89], [-7.04, 4.47, 30.77], [-7.05, 2.52, 28.86], [-5.0, 4.49, 28.85], [-5.01, 2.6, 26.83], [-7.05, 4.5, 26.83], [-7.12, 2.58, 24.85], [-5.0, 4.47, 24.83], [-5.0, 2.58, 22.91], [-7.03, 4.51, 22.8], [-7.39, 2.54, 20.8], [-5.07, 4.1, 20.74]], "relaxed_positions_A": [[-4.55, 1.29, 7.51], [-5.45, 7.71, 9.63], [-4.54, 1.29, 11.86], [-5.46, 7.71, 14.07], [-4.55, 1.28, 16.28], [-5.45, 7.67, 18.45], [-5.45, 3.86, 7.51], [-6.36, 2.57, 9.63], [-5.45, 3.86, 11.86], [-6.37, 2.57, 14.07], [-5.45, 3.87, 16.28], [-6.31, 2.56, 18.47], [-6.36, 6.43, 7.51], [-7.27, 5.14, 9.63], [-6.36, 6.43, 11.86], [-7.27, 5.14, 14.07], [-6.36, 6.42, 16.27], [-7.29, 5.05, 18.53], [-1.82, 1.29, 7.51], [-2.73, 7.71, 9.63], [-1.82, 1.29, 11.86], [-2.72, 0.0, 14.07], [-1.83, 1.28, 16.32], [-2.71, 0.09, 18.53], [-2.73, 3.86, 7.51], [-3.64, 2.57, 9.63], [-2.73, 3.86, 11.86], [-3.63, 2.57, 14.07], [-2.72, 3.87, 16.28], [-3.69, 2.58, 18.47], [-3.64, 6.43, 7.51], [-4.54, 5.14, 9.63], [-3.64, 6.43, 11.86], [-4.54, 5.14, 14.07], [-3.64, 6.44, 16.27], [-4.54, 5.19, 18.45], [-7.27, 1.29, 7.51], [0.0, 7.71, 9.63], [-7.27, 1.29, 11.86], [-0.01, 0.0, 14.08], [-7.28, 1.28, 16.28], [-8.14, 0.01, 18.49], [-0.0, 3.86, 7.51], [-0.91, 2.57, 9.63], [0.0, 3.86, 11.86], [-0.91, 2.57, 14.07], [-8.17, 3.87, 16.32], [-0.91, 2.57, 18.55], [-0.91, 6.43, 7.51], [-1.82, 5.14, 9.63], [-0.91, 6.43, 11.86], [-1.81, 5.14, 14.08], [-0.91, 6.43, 16.29], [-1.86, 5.14, 18.49], [-0.89, 6.67, 30.88], [-2.95, 0.59, 30.76], [-2.95, 6.36, 28.85], [-0.91, 0.61, 28.84], [-0.91, 6.44, 26.83], [-2.96, 0.63, 26.82], [-3.03, 6.42, 24.83], [-0.9, 0.58, 24.81], [-0.91, 6.43, 22.82], [-2.97, 0.63, 22.78], [-3.27, 6.34, 20.72], [-0.96, 0.49, 20.8], [-4.98, 6.67, 30.88], [-7.04, 0.59, 30.76], [-7.04, 6.36, 28.85], [-5.0, 0.61, 28.84], [-5.0, 6.44, 26.83], [-7.05, 0.63, 26.82], [-6.97, 6.41, 24.83], [-5.01, 0.66, 24.82], [-5.0, 6.43, 22.8], [-7.04, 0.63, 22.77], [-6.73, 6.51, 20.72], [-4.93, 1.05, 20.74], [-0.89, 2.81, 30.88], [-2.95, 4.45, 30.76], [-2.95, 2.5, 28.85], [-0.91, 4.47, 28.84], [-0.91, 2.58, 26.83], [-2.96, 4.48, 26.82], [-2.9, 2.55, 24.84], [-0.92, 4.55, 24.81], [-0.91, 2.58, 22.92], [-2.97, 4.53, 22.78], [-2.64, 2.61, 20.86], [-0.86, 4.66, 20.8], [-4.98, 2.81, 30.88], [-7.04, 4.45, 30.76], [-7.04, 2.5, 28.85], [-5.0, 4.47, 28.84], [-5.0, 2.58, 26.83], [-7.05, 4.48, 26.82], [-7.1, 2.57, 24.84], [-4.99, 4.47, 24.82], [-5.0, 2.58, 22.95], [-7.02, 4.53, 22.78], [-7.36, 2.54, 20.86], [-5.07, 4.1, 20.74]], "largest_force_eV_per_A": 0.041}, "run_times": ["structure search with the learned potential PET-MAD and D3 (102 atoms): 189 s on 16 vCPUs (AMD EPYC).", "r²SCAN+rVV10 relaxation of a slab in our DFT code, 4 runs (48 to 102 atoms): 20 to 301 s each on 16 vCPUs (AMD EPYC, Intel Xeon).", "r²SCAN+rVV10 single point of a slab in our DFT code, 3 runs (48 to 102 atoms): 23 to 160 s each on 16 vCPUs (AMD EPYC)."]}